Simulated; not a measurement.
{"formula": "Hf4AlBi2", "space_group": "I4/mcm", "property": "relaxed structure and formation energy", "method": {"name": "r²SCAN", "program": "our DFT code", "known_error": "On compounds other than oxides and halides in our tests, it missed measured formation enthalpies by 0.06 eV per atom and volumes by 1.6% on average. Its competing phases and elements may have used any of our builds. Put on one zero, their energies agreed within 0.13 meV per atom in nine of ten, but about one magnetic run in fifty ended in another state."}, "notes": ["A learned potential took the relaxation's first steps, and DFT finished it. No distortion of lower symmetry was looked for, except any that an order of spins or orbitals brings, so the crystal may be unstable against one.", "The values with spin–orbit coupling rest on a further run, with no atom moved and the spins started along c. All the others leave it out. In our tests on six compounds, our DFT code and VASP differed by 0.01 eV per atom on average in the coupling's effect on the formation energy.", "The hull is built from a list of measured and predicted phases of these elements, in the same method. Most of those were relaxed by a learned potential and then loosely by DFT, which in a few left the potential's cell as it was.", "In our tests the cohesive energies of 22 transition metals missed by 0.4 eV per atom on average, and a compound carries its elements' errors in proportion.", "Without spin–orbit coupling, which lowers free atoms of Tl, Pb, Bi and Po, the cohesive energy is too high.", "The states at the Fermi level are averaged over about 0.1 eV.", "The formation energy is relative to hcp Hf, fcc Al and rhombohedral Bi.", "Our list of phases has no other structure of this formula, so none was compared."], "caution": "Some of these results are doubtful; see the notes after them.", "values": {"formation_energy_eV_per_atom": -0.301, "energy_above_hull_meV_per_atom": 12, "cohesive_energy_eV_per_atom": 5.1, "band_gap_eV": 0.0, "states_at_fermi_level_per_eV_per_atom": 0.65, "unenhanced_sommerfeld_coefficient_mJ_per_K2_per_mol_of_atoms": 1.53, "density_g_per_cm3": 11.85, "volume_Å3_per_atom": 23.19, "magnetic_order": "ferromagnetic", "kind_of_order_is_decided_in_this_method": false, "net_moment_μB_per_formula_unit": 1.94, "formation_energy_with_spin_orbit_eV_per_atom": -0.283, "band_gap_with_spin_orbit_eV": 0.0, "states_at_fermi_level_with_spin_orbit_per_eV_per_atom": 0.64, "dimensions_of_bonding": 3, "is_polar": false, "nearest_neighbours_Å": {"Al–Al": 2.66, "Hf–Al": 2.8, "Hf–Bi": 3.02}, "neighbours": {"Hf": "2 Al at 2.80 Å, 4 Bi (1 at 3.02, 1 at 3.13 and 2 at 3.22 Å) and 7 Hf (2 at 3.25, 3 at 3.26 and 2 at 3.48 Å)", "Al": "2 Al at 2.66 Å and 8 Hf at 2.80 Å", "Bi": "8 Hf (2 at 3.02, 2 at 3.13 and 4 at 3.22 Å)"}, "lowest_mixture_of_other_formulas": [{"formula": "HfBi", "space_group": "Cmcm", "share_of_atoms": 0.429, "formation_energy_eV_per_atom": -0.25, "structure_is_from": "the Materials Project"}, {"formula": "Hf6AlBi2", "space_group": "P-62m", "share_of_atoms": 0.321, "formation_energy_eV_per_atom": -0.293, "structure_is_from": "Alexandria"}, {"formula": "Hf4Al3", "space_group": "P6/mmm", "share_of_atoms": 0.25, "formation_energy_eV_per_atom": -0.446, "structure_is_from": "the Materials Project"}], "energy_above_that_mixture_meV_per_atom": 12}, "structure": {"cell": {"a": 11.053, "c": 5.315}, "sites": [["Hf", "16k", 0.0856, 0.2056, 0], ["Al", "4a", 0, 0, 0.25], ["Bi", "8h", 0.1391, 0.6391, 0]], "relaxed_in": "r²SCAN", "before_relaxation": {"source": "a guess, made by putting other elements into another crystal's structure, and relaxing or resizing it with learned potentials", "space_group": "I4/mcm", "cell": {"a": 11.077, "c": 5.271}, "sites": [["Hf", "16k", 0.0859, 0.2045, 0], ["Al", "4a", 0, 0, 0.25], ["Bi", "8h", 0.1398, 0.6398, 0]]}}, "notes_on_the_results": {"notes": ["The relaxed crystal is itself among the listed phases, one built by analogy with a form of Ti₄MnBi₂.", "The magnetic order is undecided, since the lowest states are too close to rank with confidence. DFT often gives a metal weak moments that the real one lacks, so this one's may not be real."]}, "run_times": {"relaxation_and_ground_state": ["The learned potential PET-MAD, first guess at the structure, which DFT may not use (14 atoms): 10 s on 4 vCPUs (AMD EPYC).", "Our DFT code, r²SCAN single point, 3 runs (14 atoms): from 28 s (24 k-points, spin-polarised) to 46 s (160 k-points, spin-polarised, light settings) on 4 vCPUs (Intel Xeon), summing to 1.8 min.", "Our DFT code, r²SCAN single point, 10 runs (spin-polarised): from 19 s (28 atoms, 80 k-points, light settings) to 65 s (14 atoms, 160 k-points, light settings) on 16 vCPUs, summing to 6.1 min.", "Our DFT code, r²SCAN relaxation, 2 runs (spin-polarised): 20 s (14 atoms, 160 k-points, 4 steps) and 30 s (28 atoms, 72 k-points, 5 steps) on 16 vCPUs (AMD EPYC).", "Our DFT code, r²SCAN single point with band energies (14 atoms, 320 k-points, bands at 82 k-points, spin-polarised): 29 s on 16 vCPUs (AMD EPYC).", "Our DFT code, r²SCAN single point with density of states (14 atoms, 81 k-points, 648-point k-mesh for the density of states, spin-polarised): 52 s on 16 vCPUs (Intel Xeon).", "Our DFT code, r²SCAN+SOC single point with density of states (14 atoms, 81 k-points, 648-point k-mesh for the density of states): 97 s on 16 vCPUs (Intel Xeon).", "Together these used 2.8 vCPU-hours."]}}